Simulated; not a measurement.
{"formula": "Cr2V2OF6", "space_group": "Fd-3m", "property": "magnetic ordering temperature, exchange couplings and magnons", "method": {"name": "r²SCAN+U (U = 1 eV on Cr and 1 eV on V) fit to collinear orders' energies, with a classical Monte Carlo", "program": "The DFT code and UppASD 6.0.2", "known_error": "On oxides and fluorides with a U it was mostly too low, and came within a quarter of the measured ordering temperature for 7 of 9 in our first test but only 1 of 11 in a second, where it gave 0.1 to 2 times the measured one, and it was far too high for a ferromagnetic iodide."}, "notes": ["These values belong to the calculated collinear order, which may well not be the real one, and another order would have others.", "The couplings are from the energies of collinear orders, with the relaxed crystal held. 13 runs were made, in cells of up to 44 atoms. The k-meshes have 32 to 64 points. The order's distortion, which is averaged out of the structure, is left out of these runs too. It lowers the calculated order, so the model can understate that order's stability and its ordering temperature.", "The model leaves out anisotropy, which can hold a collinear order against a small gain.", "The Curie–Weiss temperature is much rougher than an ordering temperature, and can have the wrong sign where couplings compete.", "A coupling's neighbours are the number of such pairs that an atom of its first site has, on average.", "With a U the couplings and magnons may still be too strong. Classical spins order too low, which can hide that in the temperature.", "The remaining notes are on the crystal's structure and ground state.", "In our tests on five chlorides and bromides, the gap in r²SCAN with a U was up to 1.5 eV too narrow. We have tested no fluoride, whose gap may be several eV too narrow.", "r²SCAN+U can choose the wrong magnetic order, or give one to a crystal that really has none."], "caution": "Some of these results are doubtful; see the notes after them.", "structure": {"origin_choice": 2, "cell": {"a": 10.138}, "sites": [["Cr", "16c", 0, 0, 0], ["V", "16d", 0.5, 0.5, 0.5], ["O", "8a", 0.125, 0.125, 0.125], ["F", "48f", 0.406, 0.125, 0.125]], "relaxed_in": "r²SCAN+U (U = 1 eV on Cr and 1 eV on V)", "starting_structure": "a calculated one from the Open Quantum Materials Database"}, "values": {"curie_temperature_K": null, "mean_field_temperature_K": null, "curie_weiss_temperature_K": 125, "model_keeps_the_order": false, "magnon_bandwidth_meV": null, "mean_spins_with_what_they_induce_μB": {"Cr": 4.0, "V": 3.0}, "chief_couplings": [{"pair": "Cr–Cr", "distance_Å": 3.58, "neighbours": 6, "spins": "parallel", "J_meV": 5.67}, {"pair": "Cr–Cr", "distance_Å": 6.21, "neighbours": 12, "spins": "parallel", "J_meV": -0.09}, {"pair": "Cr–V", "distance_Å": 3.58, "neighbours": 6, "spins": "25% opposed", "J_meV": 4.41}, {"pair": "Cr–V", "distance_Å": 5.07, "neighbours": 6, "spins": "25% opposed", "J_meV": 0.05}, {"pair": "Cr–V", "distance_Å": 6.21, "neighbours": 6, "spins": "25% opposed", "J_meV": -0.03}, {"pair": "V–V", "distance_Å": 3.58, "neighbours": 6, "spins": "half opposed", "J_meV": -6.58}]}, "ground_state": {"method": "r²SCAN+U", "program": "dft", "energy_above_hull_meV_per_atom": 169, "magnetic_order": "ferrimagnetic"}, "notes_on_the_results": {"notes": ["They are fitted to E = −Σ J e·e over pairs of unit vectors, so a positive J favours parallel spins. There are 7 couplings, out to 6.2 Å, which take in those of longer bonds. Of the couplings, 1 is too small to tell from none, and taken as none. The fit has no separate term for one bond within that reach, at 6.21 Å, so its coupling is either missing or taken in by others. The fit misses the energies by 0.06 meV per spin, where those energies span 30 meV per spin.", "All of one atom's couplings add up to: Cr +46.2, V +13.3 meV. In such a sum each counts as positive where it favours this order. In the model, parallel spins lie 3.2 meV per spin above this order, with the structure held.", "Cooled in UppASD, the model ends in a spiral or canted state, 0.74 meV per spin below this order. That gain is 4.7% of the cooled state's energy. In that state the V–V pairs at 3.58 Å that are parallel in this order have a mean cosine of −0.02, and the Cr–V pairs at 3.58 Å that are opposed in this order have a mean cosine of +0.50.", "In a classical Monte Carlo (UppASD) the cooled state orders at 103 K, against 161 K in mean field. Since that state isn't the collinear order that was calculated, neither of its temperatures is given as a value. In a ferrimagnet the Curie–Weiss temperature describes only the susceptibility far above the transition, and says little about the transition itself.", "With the same couplings, quantum spins that all had one S would have mean-field and Curie–Weiss temperatures (S + 1)/S times as large as these classical ones. But the model's moments differ in size, and if the real spins do too, no such factor holds.", "The remaining notes are on the crystal's structure and ground state.", "The lowest calculated mixture of competing phases rests on the fitted energy of Cr, with which that metal's compounds are usually off by 0.1 eV for each of its atoms, and seldom by over 0.3. Alloys and other metal-rich compounds of Cr are left out in r²SCAN+U, and one of them might lower the mixture.", "In its magnetic order, a distortion strains the crystal by up to 0.5% and shifts atoms by up to 0.01 Å, which is averaged out in the structure that is given."]}, "run_times": {"this_property": ["r²SCAN+U single point, 6 runs (22 atoms, 4×4×4 k-mesh, spin-polarised): 15 to 27 s each on 4 vCPUs (AMD EPYC), summing to 2.2 min.", "r²SCAN+U single point, 7 runs (44 atoms, spin-polarised): from 16 s to 22 s (both of those: 36 k-points) on 16 vCPUs (AMD EPYC), summing to 2.1 min.", "UppASD, classical Heisenberg Monte Carlo temperature scan with the model's ground state (8 spins and 120 couplings per cell, supercells of some thousands of spins): 39 s on 16 vCPUs (AMD EPYC).", "Together these used 53 vCPU-minutes."]}}